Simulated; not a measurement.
{"material": "amorphous Dy₀.₆Hf₀.₄O₁.₄₆N₀.₁₆ on GaN", "family": "amorphous insulators on GaN and silicon carbide", "design": {"channel": "GaN", "host": "Dy", "guest": "Hf", "share": 0.4, "nitrogen": 0.1}, "what": "one periodic stack of amorphous Dy₀.₆Hf₀.₄O₁.₄₆N₀.₁₆ and GaN(0001), with two interfaces", "formula": "Dy24Ga120Hf16H18N128O65", "method": "Quenched from the melt with the learned potential PET-MAD, and partly relaxed in r²SCAN (our DFT code) with the channel's inner planes held. The barriers use this stack's line-up, HSE06 edges for the channel, and dielectric-dependent PBE0 edges for the vibrating glass. The channel is two mirrored halves, whose backs are capped with hydrogen and face each other across a gap.", "check_against_measurements": {"summary": "Barriers for holes were compared with 18 photoemission values from three groups, mostly of simple oxides on GaN. A change of insulator within one group's values was 0.63 eV off, against 1.03 eV for predicting no change, but among the metal oxides alone it was hardly better than predicting no change. Barriers for electrons failed the same check (1.6 eV off, no better than no change), and oxynitrides, the interface's own dipole and the other properties are unchecked.", "properties": {"barrier for holes": {"bar": "missed, with an error in a change of 0.63 eV, where 0.5 was allowed and predicting no change gives 1.03", "least_change_taken_as_resolved": "0.65 eV"}}, "failed": {"barrier for electrons": "an error in a change of 1.63 eV, against a bar of 0.50 and 1.60 for predicting no change"}}, "known_limit": "Against 12 measured cases on GaN and SiC, ten of this method's conduction edges were within about 0.8 eV, as often high as low. MgO's was about 3 eV too low, and that of an oxide of Al and Ti 1.5 eV too high. So a change in the barrier for electrons between insulators was no better than predicting none. Where our DFT code holds a lanthanide's 4f shell in the core, it uses pslibrary's PAW files with an added f projector. That projector was set by agreement with VASP, so a repeat in VASP isn't wholly independent.", "caveats": ["The learned potential treated Dy as Y. DFT has Dy with its 4f shell in the core, so the edges leave out any 4f levels.", "By our own rule, a cell is partly crystallised if its cations' strongest Bragg peak is over half a perfect crystal's. Glassy ones have 0.15 to 0.4 of it, and some lie between.", "The hybrid's gaps of these glasses can miss those of real films by about 2 eV either way. Silica's is 9.9 eV against a measured 8.9 (Afanas'ev and Stesmans, 2000), and MgO's barriers on GaN are 2.3 eV for holes and 0.1 for electrons, against a measured 1.2 and 2.8 (Supardan and colleagues, 2019)."], "quench_ps": 13.8, "partly_crystallised": false, "strongest_bragg_peak_of_the_cations": 0.351, "barriers_ev": {"electrons": 0.741, "holes": 1.117}, "r2scan_gap_at_one_k_point_ev": 1.966, "largest_force_left_ev_angstrom": 0.101, "structure_from_learned_potential": {"lattice_angstrom": [[9.567, 5.524, 0.0], [-9.567, 5.524, 0.0], [0.0, 0.0, 45.285]], "sites_fractional": [["Ga", 0.0046, 0.5106, 0.6191], ["Ga", 0.1756, 0.8358, 0.6164], ["Ga", 0.9993, 0.9915, 0.6221], ["Ga", 0.165, 0.3357, 0.6195], ["Ga", 0.3384, 0.6674, 0.622], ["Ga", 0.3259, 0.1593, 0.6219], ["Ga", 0.4956, 0.4983, 0.6171], ["Ga", 0.669, 0.8453, 0.6201], ["Ga", 0.5048, 0.007, 0.6233], ["Ga", 0.6727, 0.3362, 0.6179], ["Ga", 0.8259, 0.6649, 0.6176], ["Ga", 0.8382, 0.1767, 0.6206], ["N", 0.1744, 0.6679, 0.6049], ["N", 0.34, 0.0048, 0.6049], ["N", 0.1627, 0.1646, 0.6068], ["N", 0.3306, 0.4998, 0.6047], ["N", 0.4999, 0.8382, 0.6068], ["N", 0.4985, 0.329, 0.6063], ["N", 0.6626, 0.673, 0.6052], ["N", 0.8399, 0.0073, 0.607], ["N", 0.6694, 0.1681, 0.6054], ["N", 0.8349, 0.5039, 0.6042], ["N", 0.0007, 0.8294, 0.6053], ["N", 0.001, 0.3407, 0.6055], ["Ga", 0.1681, 0.6662, 0.5621], ["Ga", 0.3357, 0.0018, 0.5623], ["Ga", 0.1662, 0.1661, 0.5632], ["Ga", 0.3323, 0.5003, 0.5621], ["Ga", 0.4993, 0.8341, 0.5633], ["Ga", 0.4992, 0.3316, 0.5627], ["Ga", 0.6659, 0.668, 0.562], ["Ga", 0.8349, 0.0013, 0.5631], ["Ga", 0.6664, 0.1657, 0.5625], ["Ga", 0.8338, 0.5003, 0.5616], ["Ga", 0.0002, 0.8335, 0.5622], ["Ga", 0.9999, 0.334, 0.5624], ["N", 0.0, 0.5, 0.5481], ["N", 0.1667, 0.8333, 0.5481], ["N", 0.0, 0.0, 0.5481], ["N", 0.1667, 0.3333, 0.5481], ["N", 0.3333, 0.6667, 0.5481], ["N", 0.3333, 0.1667, 0.5481], ["N", 0.5, 0.5, 0.5481], ["N", 0.6667, 0.8333, 0.5481], ["N", 0.5, 0.0, 0.5481], ["N", 0.6667, 0.3333, 0.5481], ["N", 0.8333, 0.6667, 0.5481], ["N", 0.8333, 0.1667, 0.5481], ["Ga", 0.0, 0.5, 0.5049], ["Ga", 0.1667, 0.8333, 0.5049], ["Ga", 0.0, 0.0, 0.5049], ["Ga", 0.1667, 0.3333, 0.5049], ["Ga", 0.3333, 0.6667, 0.5049], ["Ga", 0.3333, 0.1667, 0.5049], ["Ga", 0.5, 0.5, 0.5049], ["Ga", 0.6667, 0.8333, 0.5049], ["Ga", 0.5, 0.0, 0.5049], ["Ga", 0.6667, 0.3333, 0.5049], ["Ga", 0.8333, 0.6667, 0.5049], ["Ga", 0.8333, 0.1667, 0.5049], ["N", 0.1667, 0.6667, 0.4907], ["N", 0.3333, 1.0, 0.4907], ["N", 0.1667, 0.1667, 0.4907], ["N", 0.3333, 0.5, 0.4907], ["N", 0.5, 0.8333, 0.4907], ["N", 0.5, 0.3333, 0.4907], ["N", 0.6667, 0.6667, 0.4907], ["N", 0.8333, 1.0, 0.4907], ["N", 0.6667, 0.1667, 0.4907], ["N", 0.8333, 0.5, 0.4907], ["N", 0.0, 0.8333, 0.4907], ["N", 1.0, 0.3333, 0.4907], ["Ga", 0.1667, 0.6667, 0.4475], ["Ga", 0.3333, 1.0, 0.4475], ["Ga", 0.1667, 0.1667, 0.4475], ["Ga", 0.3333, 0.5, 0.4475], ["Ga", 0.5, 0.8333, 0.4475], ["Ga", 0.5, 0.3333, 0.4475], ["Ga", 0.6667, 0.6667, 0.4475], ["Ga", 0.8333, 1.0, 0.4475], ["Ga", 0.6667, 0.1667, 0.4475], ["Ga", 0.8333, 0.5, 0.4475], ["Ga", 0.0, 0.8333, 0.4475], ["Ga", 1.0, 0.3333, 0.4475], ["N", 0.0, 0.5, 0.4334], ["N", 0.1667, 0.8333, 0.4334], ["N", 0.0, 0.0, 0.4334], ["N", 0.1667, 0.3333, 0.4334], ["N", 0.3333, 0.6667, 0.4334], ["N", 0.3333, 0.1667, 0.4334], ["N", 0.5, 0.5, 0.4334], ["N", 0.6667, 0.8333, 0.4334], ["N", 0.5, 0.0, 0.4334], ["N", 0.6667, 0.3333, 0.4334], ["N", 0.8333, 0.6667, 0.4334], ["N", 0.8333, 0.1667, 0.4334], ["Ga", 0.0, 0.5, 0.3902], ["Ga", 0.1667, 0.8333, 0.3902], ["Ga", 0.0, 0.0, 0.3902], ["Ga", 0.1667, 0.3333, 0.3902], ["Ga", 0.3333, 0.6667, 0.3902], ["Ga", 0.3333, 0.1667, 0.3902], ["Ga", 0.5, 0.5, 0.3902], ["Ga", 0.6667, 0.8333, 0.3902], ["Ga", 0.5, 0.0, 0.3902], ["Ga", 0.6667, 0.3333, 0.3902], ["Ga", 0.8333, 0.6667, 0.3902], ["Ga", 0.8333, 0.1667, 0.3902], ["N", 0.1667, 0.6667, 0.376], ["N", 0.3333, 1.0, 0.376], ["N", 0.1667, 0.1667, 0.376], ["N", 0.3333, 0.5, 0.376], ["N", 0.5, 0.8333, 0.376], ["N", 0.5, 0.3333, 0.376], ["N", 0.6667, 0.6667, 0.376], ["N", 0.8333, 1.0, 0.376], ["N", 0.6667, 0.1667, 0.376], ["N", 0.8333, 0.5, 0.376], ["N", 0.0, 0.8333, 0.376], ["N", 1.0, 0.3333, 0.376], ["H", 0.3333, 1.0, 0.3535], ["H", 0.1667, 0.1667, 0.3535], ["H", 0.3333, 0.5, 0.3535], ["H", 0.5, 0.8333, 0.3535], ["H", 0.6667, 0.6667, 0.3535], ["H", 0.6667, 0.1667, 0.3535], ["H", 0.8333, 0.5, 0.3535], ["H", 0.0, 0.8333, 0.3535], ["H", 1.0, 0.3333, 0.3535], ["Ga", 0.0004, 0.5037, 0.001], ["Ga", 0.162, 0.8364, 0.0023], ["Ga", 0.9964, 0.003, 0.0016], ["Ga", 0.1693, 0.3332, 0.0024], ["Ga", 0.3278, 0.6676, 0.9958], ["Ga", 0.3327, 0.1647, 0.9997], ["Ga", 0.5009, 0.5036, 0.0007], ["Ga", 0.6625, 0.8384, 0.9993], ["Ga", 0.493, 0.9925, 0.9992], ["Ga", 0.6638, 0.3312, 0.9996], ["Ga", 0.8331, 0.6714, 0.9995], ["Ga", 0.8385, 0.1746, 1.0], ["N", 0.1661, 0.6703, 0.0141], ["N", 0.3318, 0.0012, 0.0147], ["N", 0.1674, 0.1651, 0.0147], ["N", 0.3344, 0.5055, 0.0137], ["N", 0.491, 0.8293, 0.0144], ["N", 0.4987, 0.3345, 0.0136], ["N", 0.6669, 0.6701, 0.0135], ["N", 0.8314, 0.0046, 0.0148], ["N", 0.663, 0.1634, 0.0126], ["N", 0.8296, 0.5008, 0.0134], ["N", 0.9957, 0.8353, 0.0151], ["N", 0.0046, 0.3392, 0.0152], ["Ga", 0.1679, 0.667, 0.0571], ["Ga", 0.3339, 0.0005, 0.0575], ["Ga", 0.167, 0.1661, 0.0577], ["Ga", 0.334, 0.5023, 0.057], ["Ga", 0.4981, 0.8323, 0.0568], ["Ga", 0.4999, 0.3335, 0.0571], ["Ga", 0.6671, 0.6676, 0.0569], ["Ga", 0.8326, 0.0004, 0.0574], ["Ga", 0.666, 0.1655, 0.0566], ["Ga", 0.8328, 0.5003, 0.057], ["Ga", 0.9992, 0.8333, 0.0579], ["Ga", 0.0004, 0.3339, 0.0578], ["N", 0.0, 0.5, 0.0715], ["N", 0.1667, 0.8333, 0.0715], ["N", 0.0, 0.0, 0.0715], ["N", 0.1667, 0.3333, 0.0715], ["N", 0.3333, 0.6667, 0.0715], ["N", 0.3333, 0.1667, 0.0715], ["N", 0.5, 0.5, 0.0715], ["N", 0.6667, 0.8333, 0.0715], ["N", 0.5, 0.0, 0.0715], ["N", 0.6667, 0.3333, 0.0715], ["N", 0.8333, 0.6667, 0.0715], ["N", 0.8333, 0.1667, 0.0715], ["Ga", 0.0, 0.5, 0.1147], ["Ga", 0.1667, 0.8333, 0.1147], ["Ga", 0.0, 0.0, 0.1147], ["Ga", 0.1667, 0.3333, 0.1147], ["Ga", 0.3333, 0.6667, 0.1147], ["Ga", 0.3333, 0.1667, 0.1147], ["Ga", 0.5, 0.5, 0.1147], ["Ga", 0.6667, 0.8333, 0.1147], ["Ga", 0.5, 0.0, 0.1147], ["Ga", 0.6667, 0.3333, 0.1147], ["Ga", 0.8333, 0.6667, 0.1147], ["Ga", 0.8333, 0.1667, 0.1147], ["N", 0.1667, 0.6667, 0.1288], ["N", 0.3333, 1.0, 0.1288], ["N", 0.1667, 0.1667, 0.1288], ["N", 0.3333, 0.5, 0.1288], ["N", 0.5, 0.8333, 0.1288], ["N", 0.5, 0.3333, 0.1288], ["N", 0.6667, 0.6667, 0.1288], ["N", 0.8333, 1.0, 0.1288], ["N", 0.6667, 0.1667, 0.1288], ["N", 0.8333, 0.5, 0.1288], ["N", 0.0, 0.8333, 0.1288], ["N", 1.0, 0.3333, 0.1288], ["Ga", 0.1667, 0.6667, 0.1721], ["Ga", 0.3333, 1.0, 0.1721], ["Ga", 0.1667, 0.1667, 0.1721], ["Ga", 0.3333, 0.5, 0.1721], ["Ga", 0.5, 0.8333, 0.1721], ["Ga", 0.5, 0.3333, 0.1721], ["Ga", 0.6667, 0.6667, 0.1721], ["Ga", 0.8333, 1.0, 0.1721], ["Ga", 0.6667, 0.1667, 0.1721], ["Ga", 0.8333, 0.5, 0.1721], ["Ga", 0.0, 0.8333, 0.1721], ["Ga", 1.0, 0.3333, 0.1721], ["N", 0.0, 0.5, 0.1862], ["N", 0.1667, 0.8333, 0.1862], ["N", 0.0, 0.0, 0.1862], ["N", 0.1667, 0.3333, 0.1862], ["N", 0.3333, 0.6667, 0.1862], ["N", 0.3333, 0.1667, 0.1862], ["N", 0.5, 0.5, 0.1862], ["N", 0.6667, 0.8333, 0.1862], ["N", 0.5, 0.0, 0.1862], ["N", 0.6667, 0.3333, 0.1862], ["N", 0.8333, 0.6667, 0.1862], ["N", 0.8333, 0.1667, 0.1862], ["Ga", 0.0, 0.5, 0.2294], ["Ga", 0.1667, 0.8333, 0.2294], ["Ga", 0.0, 0.0, 0.2294], ["Ga", 0.1667, 0.3333, 0.2294], ["Ga", 0.3333, 0.6667, 0.2294], ["Ga", 0.3333, 0.1667, 0.2294], ["Ga", 0.5, 0.5, 0.2294], ["Ga", 0.6667, 0.8333, 0.2294], ["Ga", 0.5, 0.0, 0.2294], ["Ga", 0.6667, 0.3333, 0.2294], ["Ga", 0.8333, 0.6667, 0.2294], ["Ga", 0.8333, 0.1667, 0.2294], ["N", 0.1667, 0.6667, 0.2435], ["N", 0.3333, 1.0, 0.2435], ["N", 0.1667, 0.1667, 0.2435], ["N", 0.3333, 0.5, 0.2435], ["N", 0.5, 0.8333, 0.2435], ["N", 0.5, 0.3333, 0.2435], ["N", 0.6667, 0.6667, 0.2435], ["N", 0.8333, 1.0, 0.2435], ["N", 0.6667, 0.1667, 0.2435], ["N", 0.8333, 0.5, 0.2435], ["N", 0.0, 0.8333, 0.2435], ["N", 1.0, 0.3333, 0.2435], ["H", 0.3333, 1.0, 0.2661], ["H", 0.1667, 0.1667, 0.2661], ["H", 0.3333, 0.5, 0.2661], ["H", 0.5, 0.8333, 0.2661], ["H", 0.6667, 0.6667, 0.2661], ["H", 0.6667, 0.1667, 0.2661], ["H", 0.8333, 0.5, 0.2661], ["H", 0.0, 0.8333, 0.2661], ["H", 1.0, 0.3333, 0.2661], ["O", 0.6795, 0.8743, 0.6618], ["N", 0.9713, 0.7932, 0.8543], ["O", 0.8146, 0.0565, 0.773], ["O", 0.1435, 0.3341, 0.6602], ["O", 0.4413, 0.9729, 0.9586], ["N", 0.2649, 0.3882, 0.9005], ["Hf", 0.6944, 0.0328, 0.6877], ["Dy", 0.5227, 0.1529, 0.9296], ["O", 0.5801, 0.376, 0.8247], ["Dy", 0.0008, 0.7517, 0.6791], ["O", 0.4729, 0.7777, 0.7902], ["N", 0.6429, 0.8536, 0.9596], ["Dy", 0.8095, 0.0222, 0.9352], ["O", 0.1226, 0.0991, 0.733], ["N", 0.3056, 0.665, 0.9524], ["N", 0.1276, 0.666, 0.7879], ["O", 0.233, 0.1352, 0.8509], ["Dy", 0.5058, 0.6848, 0.9349], ["O", 0.8901, 0.0828, 0.7106], ["Hf", 0.5419, 0.9525, 0.8774], ["Hf", 0.1312, 0.2068, 0.8808], ["O", 0.4876, 0.7562, 0.8878], ["O", 0.773, 0.5854, 0.7926], ["Dy", 0.0658, 0.3822, 0.9354], ["Hf", 0.6005, 0.3933, 0.8711], ["Dy", 0.8438, 0.2361, 0.8707], ["O", 0.1015, 0.7671, 0.9049], ["Hf", 0.5675, 0.5558, 0.8105], ["O", 0.1098, 0.3444, 0.7819], ["O", 0.633, 0.358, 0.7596], ["Dy", 0.1676, 0.2105, 0.8078], ["O", 0.9994, 0.5078, 0.9604], ["O", 0.0016, 0.9539, 0.6625], ["O", 0.9475, 0.4291, 0.9], ["O", 0.8562, 0.6838, 0.9576], ["O", 0.3624, 0.4574, 0.8216], ["N", 0.3075, 0.1367, 0.6641], ["O", 0.5909, 0.4747, 0.7131], ["O", 0.3717, 0.9535, 0.8981], ["Hf", 0.8586, 0.3841, 0.6849], ["Hf", 0.0712, 0.4727, 0.8064], ["Dy", 0.5002, 0.7328, 0.7448], ["O", 0.0389, 0.4255, 0.7113], ["O", 0.3528, 0.1751, 0.9582], ["O", 0.8352, 0.2065, 0.6617], ["Hf", 0.2766, 0.8185, 0.9361], ["O", 0.3764, 0.9673, 0.7792], ["Dy", 0.7659, 0.7831, 0.8657], ["O", 0.6946, 0.7652, 0.8183], ["O", 0.4831, 0.9426, 0.8355], ["O", 0.9828, 0.9958, 0.9606], ["O", 0.9125, 0.4099, 0.7736], ["O", 0.8809, 0.5594, 0.7134], ["Dy", 0.0908, 0.6308, 0.7383], ["Dy", 0.9846, 0.7785, 0.8035], ["O", 0.8843, 0.2115, 0.9606], ["Hf", 0.3154, 0.8001, 0.807], ["Dy", 0.5707, 0.1208, 0.7484], ["O", 0.3364, 0.1968, 0.7846], ["Dy", 0.9931, 0.5981, 0.869], ["O", 0.1842, 0.8438, 0.7154], ["O", 0.4881, 0.4856, 0.6574], ["O", 0.2358, 0.9065, 0.8307], ["O", 0.0485, 0.9893, 0.7905], ["O", 0.7798, 0.5301, 0.8878], ["O", 0.8277, 0.8446, 0.9108], ["Dy", 0.5053, 0.3233, 0.6781], ["O", 0.1952, 0.3252, 0.9619], ["Hf", 0.3511, 0.3331, 0.9376], ["O", 0.8988, 0.4256, 0.8333], ["Hf", 0.3381, 0.9864, 0.6835], ["O", 0.6409, 0.1694, 0.798], ["N", 0.7096, 0.7483, 0.7282], ["O", 0.966, 0.187, 0.9026], ["Hf", 0.7427, 0.3813, 0.7962], ["O", 0.2918, 0.633, 0.7265], ["Dy", 0.9391, 0.2516, 0.7453], ["O", 0.6983, 0.3589, 0.6592], ["O", 0.121, 0.034, 0.9035], ["O", 0.4816, 0.312, 0.9064], ["O", 0.6724, 0.088, 0.9082], ["O", 0.0593, 0.2706, 0.8457], ["Hf", 0.7462, 0.5934, 0.743], ["O", 0.5247, 0.5465, 0.7675], ["Dy", 0.1134, 0.1501, 0.6864], ["Hf", 0.992, 0.8622, 0.9343], ["O", 0.7502, 0.229, 0.7172], ["O", 0.0033, 0.5418, 0.6598], ["O", 0.4077, 0.1348, 0.7223], ["O", 0.1975, 0.8355, 0.6568], ["O", 0.2975, 0.3746, 0.7099], ["Dy", 0.3499, 0.5471, 0.8629], ["O", 0.9587, 0.7697, 0.753], ["O", 0.6655, 0.325, 0.9581], ["O", 0.5717, 0.5658, 0.8614], ["O", 0.6121, 0.2151, 0.8658], ["N", 0.5215, 0.0269, 0.6655], ["Dy", 0.4352, 0.1238, 0.8192], ["O", 0.3509, 0.6438, 0.6622], ["O", 0.1481, 0.8508, 0.961], ["O", 0.8013, 0.663, 0.6582], ["O", 0.7356, 0.9961, 0.8572], ["Dy", 0.8317, 0.4969, 0.9358], ["Hf", 0.1627, 0.9323, 0.8702], ["Dy", 0.6374, 0.6723, 0.6805], ["O", 0.4949, 0.5005, 0.9582], ["Dy", 0.4133, 0.3394, 0.7452], ["O", 0.2031, 0.6102, 0.8413], ["Hf", 0.2346, 0.4955, 0.6904], ["Dy", 0.6713, 0.955, 0.8093], ["O", 0.5698, 0.9432, 0.7248], ["Dy", 0.895, 0.9437, 0.7462], ["Dy", 0.2083, 0.9883, 0.7537]]}, "structure_after_r2scan": {"lattice_angstrom": [[9.567, 5.524, 0.0], [-9.567, 5.524, 0.0], [0.0, 0.0, 45.285]], "sites_fractional": [["Ga", 0.0025, 0.5071, 0.6188], ["Ga", 0.1747, 0.834, 0.6162], ["Ga", 0.9979, 0.9874, 0.6219], ["Ga", 0.1635, 0.3313, 0.6191], ["Ga", 0.3327, 0.6638, 0.6213], ["Ga", 0.3242, 0.1552, 0.6217], ["Ga", 0.495, 0.5007, 0.6174], ["Ga", 0.6673, 0.8415, 0.62], ["Ga", 0.5046, 0.0034, 0.6231], ["Ga", 0.6711, 0.3332, 0.6188], ["Ga", 0.8273, 0.6625, 0.6173], ["Ga", 0.8368, 0.1733, 0.6203], ["N", 0.1706, 0.6655, 0.6044], ["N", 0.34, 0.0024, 0.6047], ["N", 0.1611, 0.1606, 0.6065], ["N", 0.3286, 0.4971, 0.6045], ["N", 0.4982, 0.8338, 0.6067], ["N", 0.4977, 0.3297, 0.6073], ["N", 0.6637, 0.6713, 0.6053], ["N", 0.8383, 0.0042, 0.6071], ["N", 0.6685, 0.1663, 0.6055], ["N", 0.8324, 0.4996, 0.6041], ["N", 0.0003, 0.8272, 0.6049], ["N", 0.0, 0.3378, 0.6055], ["Ga", 0.1676, 0.666, 0.5619], ["Ga", 0.3357, 0.0014, 0.5623], ["Ga", 0.166, 0.1655, 0.5631], ["Ga", 0.332, 0.5, 0.562], ["Ga", 0.4991, 0.8336, 0.5633], ["Ga", 0.4992, 0.3318, 0.5631], ["Ga", 0.6662, 0.668, 0.562], ["Ga", 0.8347, 0.0011, 0.5631], ["Ga", 0.6663, 0.1657, 0.5626], ["Ga", 0.8333, 0.4997, 0.5616], ["Ga", 0.0002, 0.8332, 0.562], ["Ga", 0.9998, 0.3338, 0.5624], ["N", 0.0, 0.5, 0.5481], ["N", 0.1667, 0.8333, 0.5481], ["N", 0.0, 0.0, 0.5481], ["N", 0.1667, 0.3333, 0.5481], ["N", 0.3333, 0.6667, 0.5481], ["N", 0.3333, 0.1667, 0.5481], ["N", 0.5, 0.5, 0.5481], ["N", 0.6667, 0.8333, 0.5481], ["N", 0.5, 0.0, 0.5481], ["N", 0.6667, 0.3333, 0.5481], ["N", 0.8333, 0.6667, 0.5481], ["N", 0.8333, 0.1667, 0.5481], ["Ga", 0.0, 0.5, 0.5049], ["Ga", 0.1667, 0.8333, 0.5049], ["Ga", 0.0, 0.0, 0.5049], ["Ga", 0.1667, 0.3333, 0.5049], ["Ga", 0.3333, 0.6667, 0.5049], ["Ga", 0.3333, 0.1667, 0.5049], ["Ga", 0.5, 0.5, 0.5049], ["Ga", 0.6667, 0.8333, 0.5049], ["Ga", 0.5, 0.0, 0.5049], ["Ga", 0.6667, 0.3333, 0.5049], ["Ga", 0.8333, 0.6667, 0.5049], ["Ga", 0.8333, 0.1667, 0.5049], ["N", 0.1667, 0.6667, 0.4907], ["N", 0.3333, 1.0, 0.4907], ["N", 0.1667, 0.1667, 0.4907], ["N", 0.3333, 0.5, 0.4907], ["N", 0.5, 0.8333, 0.4907], ["N", 0.5, 0.3333, 0.4907], ["N", 0.6667, 0.6667, 0.4907], ["N", 0.8333, 1.0, 0.4907], ["N", 0.6667, 0.1667, 0.4907], ["N", 0.8333, 0.5, 0.4907], ["N", 0.0, 0.8333, 0.4907], ["N", 1.0, 0.3333, 0.4907], ["Ga", 0.1667, 0.6667, 0.4475], ["Ga", 0.3333, 1.0, 0.4475], ["Ga", 0.1667, 0.1667, 0.4475], ["Ga", 0.3333, 0.5, 0.4475], ["Ga", 0.5, 0.8333, 0.4475], ["Ga", 0.5, 0.3333, 0.4475], ["Ga", 0.6667, 0.6667, 0.4475], ["Ga", 0.8333, 1.0, 0.4475], ["Ga", 0.6667, 0.1667, 0.4475], ["Ga", 0.8333, 0.5, 0.4475], ["Ga", 0.0, 0.8333, 0.4475], ["Ga", 1.0, 0.3333, 0.4475], ["N", 0.0, 0.5, 0.4334], ["N", 0.1667, 0.8333, 0.4334], ["N", 0.0, 0.0, 0.4334], ["N", 0.1667, 0.3333, 0.4334], ["N", 0.3333, 0.6667, 0.4334], ["N", 0.3333, 0.1667, 0.4334], ["N", 0.5, 0.5, 0.4334], ["N", 0.6667, 0.8333, 0.4334], ["N", 0.5, 0.0, 0.4334], ["N", 0.6667, 0.3333, 0.4334], ["N", 0.8333, 0.6667, 0.4334], ["N", 0.8333, 0.1667, 0.4334], ["Ga", 0.0, 0.5, 0.3902], ["Ga", 0.1667, 0.8333, 0.3902], ["Ga", 0.0, 0.0, 0.3902], ["Ga", 0.1667, 0.3333, 0.3902], ["Ga", 0.3333, 0.6667, 0.3902], ["Ga", 0.3333, 0.1667, 0.3902], ["Ga", 0.5, 0.5, 0.3902], ["Ga", 0.6667, 0.8333, 0.3902], ["Ga", 0.5, 0.0, 0.3902], ["Ga", 0.6667, 0.3333, 0.3902], ["Ga", 0.8333, 0.6667, 0.3902], ["Ga", 0.8333, 0.1667, 0.3902], ["N", 0.1667, 0.6667, 0.376], ["N", 0.3333, 1.0, 0.376], ["N", 0.1667, 0.1667, 0.376], ["N", 0.3333, 0.5, 0.376], ["N", 0.5, 0.8333, 0.376], ["N", 0.5, 0.3333, 0.376], ["N", 0.6667, 0.6667, 0.376], ["N", 0.8333, 1.0, 0.376], ["N", 0.6667, 0.1667, 0.376], ["N", 0.8333, 0.5, 0.376], ["N", 0.0, 0.8333, 0.376], ["N", 1.0, 0.3333, 0.376], ["H", 0.3333, 1.0, 0.3535], ["H", 0.1667, 0.1667, 0.3535], ["H", 0.3333, 0.5, 0.3535], ["H", 0.5, 0.8333, 0.3535], ["H", 0.6667, 0.6667, 0.3535], ["H", 0.6667, 0.1667, 0.3535], ["H", 0.8333, 0.5, 0.3535], ["H", 0.0, 0.8333, 0.3535], ["H", 1.0, 0.3333, 0.3535], ["Ga", 0.0034, 0.5027, 0.0006], ["Ga", 0.1643, 0.8357, 0.002], ["Ga", 0.9984, 0.001, 0.0013], ["Ga", 0.1723, 0.3319, 0.0021], ["Ga", 0.3308, 0.6662, 0.9956], ["Ga", 0.3352, 0.164, 0.9996], ["Ga", 0.5035, 0.5028, 0.0005], ["Ga", 0.6645, 0.8379, 0.9993], ["Ga", 0.4949, 0.9913, 0.9996], ["Ga", 0.6663, 0.3297, 0.9995], ["Ga", 0.8352, 0.669, 0.9991], ["Ga", 0.8415, 0.1737, 0.9998], ["N", 0.1687, 0.6698, 0.0138], ["N", 0.3336, 0.0004, 0.0147], ["N", 0.1693, 0.1635, 0.0146], ["N", 0.337, 0.5043, 0.0136], ["N", 0.4929, 0.8281, 0.0145], ["N", 0.5014, 0.3339, 0.0135], ["N", 0.6697, 0.6693, 0.0133], ["N", 0.8343, 0.0039, 0.0147], ["N", 0.6657, 0.1622, 0.0127], ["N", 0.8324, 0.4994, 0.0133], ["N", 0.9974, 0.8335, 0.0148], ["N", 0.0076, 0.3386, 0.015], ["Ga", 0.1682, 0.667, 0.0569], ["Ga", 0.3338, 0.0004, 0.0575], ["Ga", 0.1671, 0.1659, 0.0576], ["Ga", 0.3342, 0.5022, 0.0569], ["Ga", 0.4982, 0.832, 0.0569], ["Ga", 0.5002, 0.3335, 0.057], ["Ga", 0.6675, 0.6676, 0.0568], ["Ga", 0.833, 0.0004, 0.0573], ["Ga", 0.6663, 0.1654, 0.0566], ["Ga", 0.8331, 0.5002, 0.0569], ["Ga", 0.9992, 0.8331, 0.0577], ["Ga", 0.0008, 0.3339, 0.0577], ["N", 0.0, 0.5, 0.0715], ["N", 0.1667, 0.8333, 0.0715], ["N", 0.0, 0.0, 0.0715], ["N", 0.1667, 0.3333, 0.0715], ["N", 0.3333, 0.6667, 0.0715], ["N", 0.3333, 0.1667, 0.0715], ["N", 0.5, 0.5, 0.0715], ["N", 0.6667, 0.8333, 0.0715], ["N", 0.5, 0.0, 0.0715], ["N", 0.6667, 0.3333, 0.0715], ["N", 0.8333, 0.6667, 0.0715], ["N", 0.8333, 0.1667, 0.0715], ["Ga", 0.0, 0.5, 0.1147], ["Ga", 0.1667, 0.8333, 0.1147], ["Ga", 0.0, 0.0, 0.1147], ["Ga", 0.1667, 0.3333, 0.1147], ["Ga", 0.3333, 0.6667, 0.1147], ["Ga", 0.3333, 0.1667, 0.1147], ["Ga", 0.5, 0.5, 0.1147], ["Ga", 0.6667, 0.8333, 0.1147], ["Ga", 0.5, 0.0, 0.1147], ["Ga", 0.6667, 0.3333, 0.1147], ["Ga", 0.8333, 0.6667, 0.1147], ["Ga", 0.8333, 0.1667, 0.1147], ["N", 0.1667, 0.6667, 0.1288], ["N", 0.3333, 1.0, 0.1288], ["N", 0.1667, 0.1667, 0.1288], ["N", 0.3333, 0.5, 0.1288], ["N", 0.5, 0.8333, 0.1288], ["N", 0.5, 0.3333, 0.1288], ["N", 0.6667, 0.6667, 0.1288], ["N", 0.8333, 1.0, 0.1288], ["N", 0.6667, 0.1667, 0.1288], ["N", 0.8333, 0.5, 0.1288], ["N", 0.0, 0.8333, 0.1288], ["N", 1.0, 0.3333, 0.1288], ["Ga", 0.1667, 0.6667, 0.1721], ["Ga", 0.3333, 1.0, 0.1721], ["Ga", 0.1667, 0.1667, 0.1721], ["Ga", 0.3333, 0.5, 0.1721], ["Ga", 0.5, 0.8333, 0.1721], ["Ga", 0.5, 0.3333, 0.1721], ["Ga", 0.6667, 0.6667, 0.1721], ["Ga", 0.8333, 1.0, 0.1721], ["Ga", 0.6667, 0.1667, 0.1721], ["Ga", 0.8333, 0.5, 0.1721], ["Ga", 0.0, 0.8333, 0.1721], ["Ga", 1.0, 0.3333, 0.1721], ["N", 0.0, 0.5, 0.1862], ["N", 0.1667, 0.8333, 0.1862], ["N", 0.0, 0.0, 0.1862], ["N", 0.1667, 0.3333, 0.1862], ["N", 0.3333, 0.6667, 0.1862], ["N", 0.3333, 0.1667, 0.1862], ["N", 0.5, 0.5, 0.1862], ["N", 0.6667, 0.8333, 0.1862], ["N", 0.5, 0.0, 0.1862], ["N", 0.6667, 0.3333, 0.1862], ["N", 0.8333, 0.6667, 0.1862], ["N", 0.8333, 0.1667, 0.1862], ["Ga", 0.0, 0.5, 0.2294], ["Ga", 0.1667, 0.8333, 0.2294], ["Ga", 0.0, 0.0, 0.2294], ["Ga", 0.1667, 0.3333, 0.2294], ["Ga", 0.3333, 0.6667, 0.2294], ["Ga", 0.3333, 0.1667, 0.2294], ["Ga", 0.5, 0.5, 0.2294], ["Ga", 0.6667, 0.8333, 0.2294], ["Ga", 0.5, 0.0, 0.2294], ["Ga", 0.6667, 0.3333, 0.2294], ["Ga", 0.8333, 0.6667, 0.2294], ["Ga", 0.8333, 0.1667, 0.2294], ["N", 0.1667, 0.6667, 0.2435], ["N", 0.3333, 1.0, 0.2435], ["N", 0.1667, 0.1667, 0.2435], ["N", 0.3333, 0.5, 0.2435], ["N", 0.5, 0.8333, 0.2435], ["N", 0.5, 0.3333, 0.2435], ["N", 0.6667, 0.6667, 0.2435], ["N", 0.8333, 1.0, 0.2435], ["N", 0.6667, 0.1667, 0.2435], ["N", 0.8333, 0.5, 0.2435], ["N", 0.0, 0.8333, 0.2435], ["N", 1.0, 0.3333, 0.2435], ["H", 0.3333, 1.0, 0.2661], ["H", 0.1667, 0.1667, 0.2661], ["H", 0.3333, 0.5, 0.2661], ["H", 0.5, 0.8333, 0.2661], ["H", 0.6667, 0.6667, 0.2661], ["H", 0.6667, 0.1667, 0.2661], ["H", 0.8333, 0.5, 0.2661], ["H", 0.0, 0.8333, 0.2661], ["H", 1.0, 0.3333, 0.2661], ["O", 0.6804, 0.8676, 0.6618], ["N", 0.9675, 0.7838, 0.854], ["O", 0.819, 0.0493, 0.7726], ["O", 0.1454, 0.322, 0.6597], ["O", 0.4421, 0.9681, 0.9592], ["N", 0.2715, 0.3819, 0.9], ["Hf", 0.6966, 0.027, 0.6879], ["Dy", 0.5275, 0.1464, 0.9298], ["O", 0.5842, 0.3641, 0.8243], ["Dy", 0.0063, 0.7405, 0.6794], ["O", 0.4776, 0.7711, 0.7897], ["N", 0.6464, 0.8537, 0.9596], ["Dy", 0.8159, 0.0193, 0.9348], ["O", 0.1257, 0.0884, 0.7327], ["N", 0.3141, 0.6626, 0.952], ["N", 0.1317, 0.6525, 0.7873], ["O", 0.2353, 0.1247, 0.8502], ["Dy", 0.5169, 0.6845, 0.9343], ["O", 0.8927, 0.0721, 0.7102], ["Hf", 0.5493, 0.9503, 0.8772], ["Hf", 0.1373, 0.2003, 0.8802], ["O", 0.5067, 0.7545, 0.8867], ["O", 0.7797, 0.5746, 0.7928], ["Dy", 0.0722, 0.377, 0.9351], ["Hf", 0.6027, 0.3808, 0.8706], ["Dy", 0.8519, 0.2292, 0.8703], ["O", 0.1044, 0.7595, 0.9043], ["Hf", 0.5745, 0.5462, 0.8105], ["O", 0.115, 0.3338, 0.7812], ["O", 0.6381, 0.3461, 0.7595], ["Dy", 0.1708, 0.1981, 0.807], ["O", 0.0053, 0.5036, 0.96], ["O", 0.0009, 0.9443, 0.662], ["O", 0.9574, 0.4235, 0.8996], ["O", 0.8581, 0.6754, 0.9572], ["O", 0.3694, 0.4488, 0.8217], ["N", 0.3082, 0.1299, 0.6638], ["O", 0.6016, 0.4687, 0.7131], ["O", 0.3808, 0.9442, 0.8991], ["Hf", 0.8546, 0.3769, 0.685], ["Hf", 0.0746, 0.4594, 0.8061], ["Dy", 0.5079, 0.7221, 0.7453], ["O", 0.0457, 0.4158, 0.7097], ["O", 0.359, 0.1733, 0.9583], ["O", 0.834, 0.2013, 0.6614], ["Hf", 0.2799, 0.8134, 0.9362], ["O", 0.3776, 0.9559, 0.7798], ["Dy", 0.7627, 0.7795, 0.8653], ["O", 0.6942, 0.7563, 0.8176], ["O", 0.4843, 0.9304, 0.8356], ["O", 0.9854, 0.989, 0.9603], ["O", 0.9162, 0.3966, 0.7735], ["O", 0.8887, 0.5507, 0.7138], ["Dy", 0.1017, 0.6203, 0.7374], ["Dy", 0.9923, 0.7671, 0.8032], ["O", 0.8915, 0.207, 0.9606], ["Hf", 0.3174, 0.7857, 0.8075], ["Dy", 0.573, 0.1089, 0.7486], ["O", 0.3406, 0.1854, 0.7844], ["Dy", 0.9973, 0.5881, 0.8687], ["O", 0.192, 0.832, 0.7152], ["O", 0.4871, 0.5021, 0.658], ["O", 0.233, 0.8892, 0.8309], ["O", 0.0528, 0.978, 0.7902], ["O", 0.7834, 0.5104, 0.8872], ["O", 0.8263, 0.836, 0.911], ["Dy", 0.4947, 0.3297, 0.6771], ["O", 0.2035, 0.323, 0.9619], ["Hf", 0.3592, 0.3312, 0.9375], ["O", 0.9026, 0.4135, 0.8332], ["Hf", 0.3429, 0.9825, 0.6833], ["O", 0.6432, 0.157, 0.798], ["N", 0.721, 0.7402, 0.729], ["O", 0.974, 0.1825, 0.9025], ["Hf", 0.7464, 0.3685, 0.7963], ["O", 0.302, 0.6157, 0.7264], ["Dy", 0.9438, 0.2426, 0.7444], ["O", 0.6897, 0.3498, 0.6603], ["O", 0.1196, 0.0243, 0.9029], ["O", 0.4875, 0.305, 0.9065], ["O", 0.6817, 0.0862, 0.908], ["O", 0.0631, 0.2606, 0.8452], ["Hf", 0.7551, 0.5842, 0.7435], ["O", 0.5312, 0.5355, 0.7675], ["Dy", 0.1132, 0.1384, 0.6863], ["Hf", 0.9929, 0.8555, 0.9338], ["O", 0.7534, 0.2187, 0.7172], ["O", 0.9933, 0.5353, 0.6592], ["O", 0.4096, 0.122, 0.7228], ["O", 0.1995, 0.8339, 0.6563], ["O", 0.3118, 0.3575, 0.7073], ["Dy", 0.3603, 0.5423, 0.8627], ["O", 0.9684, 0.7611, 0.753], ["O", 0.672, 0.3193, 0.9582], ["O", 0.5804, 0.557, 0.8611], ["O", 0.6081, 0.1978, 0.8652], ["N", 0.5225, 0.0163, 0.6652], ["Dy", 0.4354, 0.1097, 0.8194], ["O", 0.3233, 0.6336, 0.6611], ["O", 0.1494, 0.8449, 0.9607], ["O", 0.8074, 0.656, 0.6578], ["O", 0.7429, 0.9925, 0.8564], ["Dy", 0.8367, 0.4899, 0.9353], ["Hf", 0.1574, 0.9201, 0.8695], ["Dy", 0.6561, 0.676, 0.6814], ["O", 0.5019, 0.5003, 0.958], ["Dy", 0.4223, 0.3283, 0.745], ["O", 0.2101, 0.6004, 0.8405], ["Hf", 0.2426, 0.4825, 0.6897], ["Dy", 0.6741, 0.9487, 0.8088], ["O", 0.5745, 0.9325, 0.7249], ["Dy", 0.9027, 0.9373, 0.7469], ["Dy", 0.2117, 0.9757, 0.7533]]}, "definitions": "The barrier for holes is the channel's valence edge less the insulator's, and that for electrons is the insulator's conduction edge less the channel's. By our own rule, the glass's valence edge passes over one filled level for every 20 anions, which in oxides usually puts it 0.2 to 0.7 eV under the highest, and with nitrogen can put it further. Its conduction edge passes over up to as many empty levels that are spread over fewer than ten atoms.", "run_times": ["r²SCAN and HSE06 on the channel's crystal in our DFT code (4 atoms): 11 s on 16 vCPUs (Intel Xeon).", "melt, quench and vibrations of the glass with PET-MAD, 6 runs (97 atoms): 1,806 to 2,161 s each on 4 vCPUs (AMD EPYC).", "r²SCAN relaxation of the glass in our DFT code, 6 runs (97 atoms): 147 to 404 s each on 16 vCPUs (AMD EPYC, Intel Xeon).", "levels of the glass in our DFT code, once with HSE06 and twice with dielectric-dependent PBE0, 6 runs (97 atoms): 408 to 1,083 s each on 16 vCPUs (AMD EPYC, Intel Xeon).", "melt and quench of the insulator on the channel with PET-MAD, 10 runs (281 atoms): 650 to 1,600 s each on 16 vCPUs (AMD EPYC, Intel Xeon).", "r²SCAN relaxation of the stack in our DFT code, 10 runs (371 atoms): 415 to 814 s each on 16 vCPUs (AMD EPYC, Intel Xeon)."]}